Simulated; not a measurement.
{"title": "The residual resistivity of W2N (fcc metal with ordered N in half of its octahedral holes) with vacancies on sites of W, 3.1 for each 100 of all its sites, which is 5% of its W sites", "composition, at.%": {"W": 65.6, "N": 34.4}, "the perfect crystal": "W2N (fcc metal with ordered N in half of its octahedral holes), I4_1/amd (141)", "series": ["The residual resistivity of W2N (fcc metal with ordered N in half of its octahedral holes) with vacancies on sites of W", "The residual resistivity of W2N (fcc metal with ordered N in half of its octahedral holes) with defects, about 3 for each 100 of all the crystal's sites", "The residual resistivity of nitrides with vacancies on sites of the other element, about 3 for each 100 of all the crystal's sites"], "method": "The Kubo–Greenwood formula, summed by our own script on the levels and velocities of plane-wave PAW DFT in VASP 6.6.1, in r²SCAN, PBEsol and LDA, all on structures that PBEsol relaxed at 520 eV on 2×2×2 k-points. Each method has one self-consistent run on each cell, on 8 other inequivalent k-points, at 400 eV, with a Gaussian smearing of 0.1 eV and the PBE PAW datasets N and W. The runs have no spin, and no moments were tried. A periodic cell conducts perfectly by itself, so each one's conductivity, as a mean over directions, was summed with an added scattering rate η of 0.1 to 0.5 eV (a Lorentzian's half width), and fitted to 1/(ρ + aη) + cη. The result is the cells' mean ρ, and the extrapolation is our own. The atoms are at rest, so it leaves out phonons, as well as grain boundaries, surfaces, spin–orbit coupling and localisation beyond the cell.", "structures found by": "Three supercells of different shapes each had 128 W and 64 N sites. In each, 6 random W atoms were taken out. Each cell was shaken and relaxed on the learned potential PET-MAD, and PBEsol then relaxed its atoms and its cell. The disorder is frozen in, and wasn't annealed. We didn't calculate whether the crystal would hold so much, or would hold it in this form, so a real film may instead have other defects, clusters or a second phase.", "our tests": "We compared about 680 of our results with about 3 defects for each 100 sites, in PBEsol, with the dilute limit by another method and program, which they needn't match exactly. In hosts with ample carriers, about 530 defects with no spin gave a median of 0.99 times that limit, with four fifths between 0.78 and 1.22 times, and all between 0.3 and 2.5. Another 70 weak scatterers, whose limit is under 5 µΩ·cm, gave 0.8 to 2.3 times, and 34 that were run with spin 0.2 to 1.9. In semimetals and other hosts with few carriers, 46 gave 0.1 to 3.3 times. That leaves out the cases that we call unresolved and ten whose guests lay in another place, and no larger amount was compared. The functionals share these errors, so their spread is no bound on them.", "lab check": "This method narrowly passed its lab check on crystals. r²SCAN (or PBEsol, for three with moments) was off by a factor of 1.32 on average, where our limit for passing is 1.35, against the measured residual resistivities of 21 crystals with 2 to 26% of vacancies or solutes. It gave 0.6 to 1.3 times the measured value, but 3.5 times for one nitride whose perfect crystal is unstable. It put in the right order all ten pairs that differ only in amount, and whose measured values differ by over 20%. None had interstitials or exchanged atoms, and none was of NiAl, TiN, Ru, Mo, Rh or Ir.", "doubts": ["Some of these results are doubtful; see the notes after them."], "results": {"r²SCAN": {"the residual resistivity, in µΩ·cm": 83.3, "the same from each cell alone, µΩ·cm": [87.2, 82.6, 80.2], "the same from η of 0.2 to 0.6 eV, µΩ·cm": 84.9, "the same for the perfect crystal, which should give zero, µΩ·cm": 2.6, "states at the Fermi level, per eV and atom": 0.45, "the perfect crystal's states there": 0.56}, "PBEsol": {"the residual resistivity, in µΩ·cm": 80.9, "the same from each cell alone, µΩ·cm": [84.4, 79.8, 78.5], "the same from η of 0.2 to 0.6 eV, µΩ·cm": 82.5, "the same for the perfect crystal, which should give zero, µΩ·cm": 2.8, "states at the Fermi level, per eV and atom": 0.47, "the perfect crystal's states there": 0.6}, "LDA": {"the residual resistivity, in µΩ·cm": 80.8, "the same from each cell alone, µΩ·cm": [84.3, 79.6, 78.5], "the same from η of 0.2 to 0.6 eV, µΩ·cm": 82.4, "the same for the perfect crystal, which should give zero, µΩ·cm": 2.8, "states at the Fermi level, per eV and atom": 0.47, "the perfect crystal's states there": 0.6}}, "the methods' range, as % of their mean": 3, "the resistivity over the number of defects for each 100 of all the sites, µΩ·cm": {"r²SCAN": 27, "PBEsol": 26, "LDA": 26}, "each element's rough share of the states at the Fermi level within the atoms' spheres, in r²SCAN, %": {"W": 93, "N": 7}, "the relaxed cells, in PBEsol": {"density, g/cm³": 17.2, "the perfect crystal's density, g/cm³": 17.8, "swelling over the perfect crystal with as many sites, % by volume (unsure by 0.5 points or more)": -0.9, "the largest principal strain of any cell against the perfect crystal, at equal volumes, % (unsure by up to 2 points)": 1.1, "rms move of the atoms from their sites, Å": 0.08, "shortest and typical distance from an atom of the first element to the nearest of the second, Å": {"N–N": [2.65, 2.83], "N–W": [1.96, 2.09], "W–W": [2.6, 2.71]}}, "the first cell": {"vectors, Å": [[-6.328, -10.584, -3.963], [10.532, -6.346, -3.948], [2.116, -6.349, 11.875]], "atoms, Å": [["N", 2.1, -14.84, -3.99], ["N", 2.08, -12.63, -1.92], ["N", 2.11, -19.05, 3.94], ["N", 2.13, -16.91, 5.98], ["N", 4.22, -16.92, 0.12], ["N", 4.21, -14.83, 2.01], ["N", 6.31, -14.82, -3.92], ["N", 6.32, -12.71, -1.96], ["N", 6.32, -19.03, 3.93], ["N", 6.31, -16.9, 6.03], ["N", -4.18, -12.63, -0.02], ["N", 6.37, -16.93, -2.06], ["N", -2.08, -10.58, -3.88], ["N", -2.09, -8.48, -1.94], ["N", -2.09, -14.81, 3.96], ["N", -2.13, -12.68, 5.91], ["N", -0.01, -12.65, -0.05], ["N", 0.02, -10.58, 1.82], ["N", 2.09, -10.55, -4.06], ["N", 2.08, -8.47, -1.94], ["N", 2.12, -14.87, 3.89], ["N", 2.11, -12.7, 5.97], ["N", 4.18, -12.65, -0.02], ["N", 4.14, -10.54, 1.97], ["N", 6.28, -10.58, -3.96], ["N", 6.29, -8.46, -1.95], ["N", 6.29, -14.84, 3.84], ["N", 6.31, -12.71, 5.99], ["N", 8.43, -12.71, 0.01], ["N", 8.41, -10.58, 1.97], ["N", -2.12, -10.58, 4.06], ["N", 8.42, -14.83, 1.98], ["N", -0.02, -8.44, -0.02], ["N", 0.02, -6.39, 2.01], ["N", 0.03, -12.71, 7.92], ["N", 0.01, -10.57, 9.91], ["N", 2.1, -10.61, 4.02], ["N", 2.11, -8.49, 5.77], ["N", 4.17, -8.45, 0.03], ["N", 4.19, -6.39, 1.98], ["N", 4.22, -12.73, 7.87], ["N", 2.09, -4.22, -1.94], ["N", 6.3, -10.59, 3.97], ["N", 6.32, -8.47, 5.93], ["N", 8.45, -8.47, 0.02], ["N", 2.1, -16.92, -2.06], ["N", 8.39, -12.7, 7.91], ["N", 6.31, -4.22, -1.94], ["N", 10.55, -10.57, 3.94], ["N", 4.21, -19.03, 2.01], ["N", 0.01, -4.2, -0.03], ["N", 0.01, -2.12, 2.03], ["N", 0.0, -8.47, 7.97], ["N", 10.53, -12.72, 5.94], ["N", 2.11, -6.34, 3.96], ["N", 2.11, -4.24, 5.95], ["N", 4.22, -4.24, -0.01], ["N", -2.1, -12.68, -1.92], ["N", 4.22, -8.44, 7.99], ["N", -2.12, -16.93, 5.9], ["N", 6.33, -6.37, 3.96], ["N", 0.02, -14.84, 2.02], ["N", -4.21, -16.91, 7.86], ["N", 4.2, -14.8, -5.92], ["W", 2.09, -14.79, -1.88], ["W", 4.21, -14.85, -3.81], ["W", 4.2, -14.83, -0.06], ["W", 2.13, -14.77, 1.81], ["W", 2.12, -19.04, 6.05], ["W", 4.22, -19.01, 4.09], ["W", 2.09, -12.68, -4.02], ["W", -0.02, -12.73, -2.12], ["W", 6.28, -16.94, 0.04], ["W", 6.43, -16.93, 3.92], ["W", 4.21, -16.96, 5.75], ["W", 6.35, -14.81, -1.81], ["W", -2.09, -8.4, 0.13], ["W", -2.02, -8.48, 3.81], ["W", 6.29, -14.75, 1.77], ["W", 4.21, -12.69, -5.83], ["W", -2.09, -12.68, 8.02], ["W", 6.34, -12.69, -4.07], ["W", 4.2, -12.7, -2.11], ["W", -4.2, -12.7, 2.09], ["W", -2.08, -12.74, 0.16], ["W", -2.07, -12.69, 3.81], ["W", 6.29, -19.12, 1.83], ["W", -0.01, -10.63, -3.79], ["W", -2.04, -10.56, 1.95], ["W", -2.1, -14.81, 6.08], ["W", 0.01, -14.84, 4.13], ["W", 0.02, -14.86, 7.86], ["W", -4.18, -8.42, -2.09], ["W", 0.03, -12.7, 2.02], ["W", 2.07, -12.73, 0.16], ["W", 2.12, -12.72, 3.85], ["W", 0.0, -12.75, 5.83], ["W", 2.13, -10.49, -2.03], ["W", 4.16, -10.62, -3.77], ["W", 4.25, -10.55, -0.13], ["W", 2.04, -10.7, 1.97], ["W", 2.01, -14.82, 6.01], ["W", 4.2, -14.8, 4.12], ["W", 0.05, -8.44, -2.01], ["W", 4.18, -12.71, 2.08], ["W", 6.31, -12.64, 0.14], ["W", 6.28, -12.71, 3.87], ["W", 4.2, -12.75, 5.79], ["W", 6.32, -10.56, -1.86], ["W", 8.43, -10.62, -3.81], ["W", 8.43, -10.59, -0.14], ["W", 6.31, -10.55, 1.87], ["W", 6.42, -14.81, 5.96], ["W", 8.43, -14.82, 4.09], ["W", 6.27, -8.46, -4.06], ["W", 4.12, -8.46, -2.0], ["W", 8.4, -12.73, 2.11], ["W", 0.02, -6.3, 4.11], ["W", 10.54, -12.69, 3.83], ["W", 8.43, -12.71, 5.81], ["W", -2.08, -10.57, 6.13], ["W", 0.02, -10.64, 3.98], ["W", 0.01, -10.6, 7.8], ["W", 8.43, -16.92, 5.81], ["W", -0.04, -8.51, 1.99], ["W", 0.08, -8.46, 5.85], ["W", -2.09, -6.36, -1.86], ["W", 2.14, -12.67, 8.07], ["W", -0.06, -6.35, -0.08], ["W", 8.44, -12.76, -2.09], ["W", 2.1, -10.57, 6.05], ["W", 4.19, -10.68, 4.07], ["W", 4.2, -10.61, 7.85], ["W", 2.12, -10.59, 9.76], ["W", 4.29, -8.47, 2.12], ["W", 6.29, -8.48, 0.14], ["W", 6.28, -8.46, 3.83], ["W", 4.14, -8.48, 5.88], ["W", 2.08, -6.43, -1.94], ["W", 6.29, -12.64, 8.09], ["W", 4.24, -6.37, -0.13], ["W", 2.11, -6.26, 1.87], ["W", 6.33, -10.58, 6.07], ["W", 8.43, -10.6, 4.07], ["W", 8.4, -10.59, 7.82], ["W", 4.2, -4.18, -2.1], ["W", 8.4, -8.46, 2.13], ["W", 10.55, -8.42, 0.17], ["W", 4.19, -19.01, -0.05], ["W", 2.13, -19.1, 1.84], ["W", 6.33, -6.35, -1.87], ["W", 10.53, -12.67, 8.04], ["W", 8.47, -6.35, -0.19], ["W", 6.33, -6.37, 1.87], ["W", 10.56, -10.57, 6.04], ["W", -4.21, -14.85, 4.09], ["W", 6.31, -21.16, 3.86], ["W", 2.09, -14.74, -6.09], ["W", 0.06, -4.22, 2.08], ["W", 2.12, -4.31, 0.15], ["W", 2.14, -4.23, 3.84], ["W", 10.54, -10.55, 1.85], ["W", 10.51, -14.82, 6.14], ["W", 2.12, -8.47, 7.92], ["W", -0.03, -2.1, -0.07], ["W", 8.41, -8.48, -2.09], ["W", 2.11, -6.38, 6.01], ["W", 4.2, -6.29, 4.08], ["W", 4.24, -6.34, 7.75], ["W", 2.12, -6.34, 9.74], ["W", 4.2, -4.22, 2.09], ["W", -0.01, -14.79, -3.8], ["W", -0.03, -14.81, -0.08], ["W", -2.11, -14.77, 1.84], ["W", 4.25, -8.46, 10.09], ["W", 6.31, -8.45, 8.03], ["W", -2.09, -12.65, -3.99], ["W", -4.18, -12.75, -2.12], ["W", 0.01, -16.94, 2.09], ["W", 2.17, -16.92, 0.05], ["W", 1.99, -16.95, 3.88], ["W", 0.0, -16.94, 5.86], ["W", 4.25, -16.93, -5.86], ["W", -4.15, -10.57, -3.85], ["W", -4.31, -10.56, -0.21], ["W", 4.23, -16.92, -2.03]]}, "notes_on_the_results": {"doubts": ["In our other runs this crystal has imaginary harmonic phonons in PBEsol, though those hadn't converged with their meshes, and the perfect supercell's atoms moved little here. "]}, "run_times": ["relaxations with the learned potential PET-MAD, and not DFT, 4 runs (186 to 192 atoms): 22 to 35 s each on 4 vCPUs (Intel Xeon).", "PBEsol relaxation, in VASP, 4 runs (186 to 192 atoms): 2,223 to 4,627 s each on 32 vCPUs (AMD EPYC, Intel Xeon).", "r²SCAN single point with optical matrix elements, in VASP, 6 runs (186 to 192 atoms): 1,267 to 2,627 s each on 32 vCPUs (AMD EPYC, Intel Xeon).", "PBEsol single point with optical matrix elements, in VASP, 6 runs (186 to 192 atoms): 1,005 to 1,634 s each on 32 vCPUs (AMD EPYC, Intel Xeon).", "LDA single point with optical matrix elements, in VASP, 6 runs (186 to 192 atoms): 734 to 1,661 s each on 32 vCPUs (AMD EPYC, Intel Xeon)."]}